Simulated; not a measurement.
{"title": "The residual resistivity of Ir (fcc) with P on sites of Ir, 5.8 for each 100 of all its sites", "composition, at.%": {"Ir": 94.2, "P": 5.8}, "the perfect crystal": "Ir (fcc), Fm-3m (225)", "series": ["The residual resistivity of Ir (fcc) with P on sites of Ir", "The residual resistivity of Ir (fcc) with defects, about 6 for each 100 of all the crystal's sites", "The residual resistivity of metals with P on sites of the host, about 6 for each 100 of all the crystal's sites"], "method": "The Kubo–Greenwood formula, summed by our own script on the levels and velocities of plane-wave PAW DFT in VASP 6.6.1, in r²SCAN, PBEsol and LDA, all on structures that PBEsol relaxed at 400 eV on 2×2×2 k-points. Each method has one self-consistent run on each cell, on 8 other inequivalent k-points, at 400 eV, with a Gaussian smearing of 0.1 eV and the PBE PAW datasets P and Ir. The runs have no spin, and no moments were tried. A periodic cell conducts perfectly by itself, so each one's conductivity, as a mean over directions, was summed with an added scattering rate η of 0.1 to 0.5 eV (a Lorentzian's half width), and fitted to 1/(ρ + aη) + cη. The result is the cells' mean ρ, and the extrapolation is our own. The atoms are at rest, so it leaves out phonons, as well as grain boundaries, surfaces, spin–orbit coupling and localisation beyond the cell.", "structures found by": "Three supercells of different shapes each had 208 Ir sites. In each, 12 random Ir atoms were replaced by P. Each cell was shaken and relaxed on the learned potential PET-MAD, and PBEsol then relaxed its atoms and its cell. The disorder is frozen in, and wasn't annealed. We didn't calculate whether the crystal would hold so much, or would hold it in this form, so a real film may instead have other defects, clusters or a second phase.", "our tests": "We compared about 680 of our results with about 3 defects for each 100 sites, in PBEsol, with the dilute limit by another method and program, which they needn't match exactly. In hosts with ample carriers, about 530 defects with no spin gave a median of 0.99 times that limit, with four fifths between 0.78 and 1.22 times, and all between 0.3 and 2.5. Another 70 weak scatterers, whose limit is under 5 µΩ·cm, gave 0.8 to 2.3 times, and 34 that were run with spin 0.2 to 1.9. In semimetals and other hosts with few carriers, 46 gave 0.1 to 3.3 times. That leaves out the cases that we call unresolved and ten whose guests lay in another place, and no larger amount was compared. The functionals share these errors, so their spread is no bound on them.", "lab check": "This method narrowly passed its lab check on crystals. r²SCAN (or PBEsol, for three with moments) was off by a factor of 1.32 on average, where our limit for passing is 1.35, against the measured residual resistivities of 21 crystals with 2 to 26% of vacancies or solutes. It gave 0.6 to 1.3 times the measured value, but 3.5 times for one nitride whose perfect crystal is unstable. It put in the right order all ten pairs that differ only in amount, and whose measured values differ by over 20%. None had interstitials or exchanged atoms, and none was of NiAl, TiN, Ru, Mo, Rh or Ir.", "doubts": ["Spin–orbit coupling, which these values lack, raised the resistivity of a lone defect of their sort by 15% in our other runs."], "results": {"r²SCAN": {"the residual resistivity, in µΩ·cm": 30.4, "the same from each cell alone, µΩ·cm": [31.5, 30.7, 29.1], "the same from η of 0.2 to 0.6 eV, µΩ·cm": 30.9, "the same for the perfect crystal, which should give zero, µΩ·cm": 0.1, "states at the Fermi level, per eV and atom": 0.86, "the perfect crystal's states there": 0.81}, "PBEsol": {"the residual resistivity, in µΩ·cm": 30.0, "the same from each cell alone, µΩ·cm": [30.9, 30.5, 28.8], "the same from η of 0.2 to 0.6 eV, µΩ·cm": 30.5, "the same for the perfect crystal, which should give zero, µΩ·cm": 0.1, "states at the Fermi level, per eV and atom": 0.91, "the perfect crystal's states there": 0.84}, "LDA": {"the residual resistivity, in µΩ·cm": 29.8, "the same from each cell alone, µΩ·cm": [30.5, 30.3, 28.6], "the same from η of 0.2 to 0.6 eV, µΩ·cm": 30.2, "the same for the perfect crystal, which should give zero, µΩ·cm": 0.1, "states at the Fermi level, per eV and atom": 0.91, "the perfect crystal's states there": 0.84}}, "the methods' range, as % of their mean": 2, "the resistivity over the number of defects for each 100 of all the sites, µΩ·cm": {"r²SCAN": 5.3, "PBEsol": 5.2, "LDA": 5.2}, "each element's rough share of the states at the Fermi level within the atoms' spheres, in r²SCAN, %": {"Ir": 99, "P": 1}, "the relaxed cells, in PBEsol": {"density, g/cm³": 21.5, "the perfect crystal's density, g/cm³": 22.6, "swelling over the perfect crystal with as many sites, % by volume (unsure by 0.5 points or more)": 0.1, "the largest principal strain of any cell against the perfect crystal, at equal volumes, % (unsure by up to 2 points)": 0.3, "rms move of the atoms from their sites, Å": 0.16, "shortest and typical distance from an atom of the first element to the nearest of the second, Å": {"P–P": [3.03, 3.7], "P–Ir": [2.24, 2.4], "Ir–Ir": [2.54, 2.68]}}, "the first cell": {"vectors, Å": [[3.821, -9.606, 9.618], [3.832, -7.647, -11.51], [13.416, 5.764, -0.017]], "atoms, Å": [["P", 17.08, -11.57, -1.5], ["P", 10.83, -8.83, -5.75], ["P", 11.8, -11.01, -0.1], ["P", 15.42, -7.39, -0.17], ["P", 9.6, -2.0, -7.23], ["P", 7.23, -3.87, -7.86], ["P", 5.7, -9.88, -3.6], ["P", 15.55, -0.36, -3.83], ["P", 15.12, 0.37, -0.07], ["P", 7.97, -1.87, -1.83], ["P", 7.66, -3.85, 3.22], ["P", 10.2, -3.83, 5.78], ["Ir", 17.21, -3.77, -9.6], ["Ir", 17.25, -5.72, -7.7], ["Ir", 17.27, -7.6, -5.78], ["Ir", 15.33, -11.48, -3.84], ["Ir", 17.25, -9.53, -3.87], ["Ir", 19.14, -7.65, -3.85], ["Ir", 15.34, -13.36, -1.91], ["Ir", 19.11, -9.58, -1.93], ["Ir", 11.47, -5.68, -9.62], ["Ir", 13.39, -3.81, -9.57], ["Ir", 15.3, -1.86, -9.6], ["Ir", 9.57, -9.55, -7.58], ["Ir", 11.45, -7.6, -7.65], ["Ir", 13.4, -5.73, -7.67], ["Ir", 15.32, -3.82, -7.7], ["Ir", 9.45, -11.54, -5.66], ["Ir", 8.1, -3.18, 5.33], ["Ir", 13.42, -7.61, -5.78], ["Ir", 15.33, -5.71, -5.75], ["Ir", 17.24, -3.81, -5.79], ["Ir", 9.55, -13.44, -3.78], ["Ir", 11.41, -11.54, -3.71], ["Ir", 13.34, -9.59, -3.9], ["Ir", 15.3, -7.67, -3.85], ["Ir", 17.25, -5.71, -3.85], ["Ir", 9.53, -15.34, -1.88], ["Ir", 11.45, -13.42, -1.85], ["Ir", 13.39, -11.5, -1.9], ["Ir", 15.34, -9.62, -1.98], ["Ir", 17.2, -7.69, -1.9], ["Ir", 15.24, -11.45, 0.06], ["Ir", 17.18, -9.57, 0.02], ["Ir", 19.12, -7.7, 0.05], ["Ir", 5.73, -7.65, -9.58], ["Ir", 7.65, -5.71, -9.58], ["Ir", 13.03, -13.05, 0.4], ["Ir", 5.76, -9.54, -7.66], ["Ir", 7.7, -7.62, -7.62], ["Ir", 9.56, -5.7, -7.65], ["Ir", 11.46, -3.83, -7.69], ["Ir", 13.38, -1.87, -7.67], ["Ir", 15.31, 0.03, -7.66], ["Ir", 5.75, -11.46, -5.75], ["Ir", 7.65, -9.54, -5.73], ["Ir", 11.48, -5.71, -5.76], ["Ir", 13.4, -3.81, -5.77], ["Ir", 15.31, -1.89, -5.77], ["Ir", 7.6, -11.45, -3.8], ["Ir", 9.54, -9.53, -3.87], ["Ir", 11.47, -7.63, -3.92], ["Ir", 13.41, -5.72, -3.84], ["Ir", 15.32, -3.8, -3.86], ["Ir", 7.59, -13.43, -1.9], ["Ir", 9.53, -11.53, -1.86], ["Ir", 11.47, -9.57, -1.94], ["Ir", 13.39, -7.63, -1.98], ["Ir", 15.32, -5.73, -1.94], ["Ir", 17.25, -3.82, -1.91], ["Ir", 7.61, -15.36, 0.03], ["Ir", 9.48, -13.44, 0.01], ["Ir", 13.55, -9.38, -0.02], ["Ir", 17.23, -5.75, 0.02], ["Ir", 15.28, -9.6, 1.97], ["Ir", 17.21, -7.68, 1.95], ["Ir", 3.81, -7.66, -7.65], ["Ir", 5.76, -5.74, -7.66], ["Ir", 5.75, -7.65, -5.77], ["Ir", 7.69, -5.75, -5.75], ["Ir", 9.58, -3.85, -5.7], ["Ir", 11.5, -1.9, -5.75], ["Ir", 13.4, 0.05, -5.75], ["Ir", 7.67, -7.62, -3.87], ["Ir", 9.57, -5.76, -3.83], ["Ir", 11.49, -3.83, -3.82], ["Ir", 13.45, -1.85, -3.82], ["Ir", 5.72, -11.53, -1.86], ["Ir", 7.64, -9.55, -1.91], ["Ir", 9.56, -7.65, -1.93], ["Ir", 11.51, -5.76, -1.91], ["Ir", 13.4, -3.81, -1.93], ["Ir", 15.34, -1.92, -1.91], ["Ir", 7.64, -11.51, 0.03], ["Ir", 9.58, -9.6, 0.03], ["Ir", 11.49, -7.66, 0.01], ["Ir", 13.42, -5.78, 0.01], ["Ir", 15.32, -3.82, 0.02], ["Ir", 7.63, -13.43, 1.96], ["Ir", 9.59, -11.56, 1.95], ["Ir", 11.56, -9.7, 1.86], ["Ir", 13.37, -7.67, 1.96], ["Ir", 15.3, -5.77, 1.92], ["Ir", 17.25, -3.82, 1.91], ["Ir", 13.38, -9.55, 3.89], ["Ir", 15.31, -7.66, 3.84], ["Ir", 17.22, -5.75, 3.84], ["Ir", 3.79, -5.73, -5.71], ["Ir", 5.76, -3.82, -5.73], ["Ir", 7.68, -1.91, -5.74], ["Ir", 3.9, -7.73, -3.84], ["Ir", 5.74, -5.74, -3.84], ["Ir", 7.64, -3.82, -3.83], ["Ir", 9.55, -1.9, -3.8], ["Ir", 11.51, 0.04, -3.84], ["Ir", 13.42, 1.95, -3.85], ["Ir", 5.74, -7.65, -1.91], ["Ir", 7.64, -5.72, -1.91], ["Ir", 9.57, -3.83, -1.92], ["Ir", 11.51, -1.88, -1.93], ["Ir", 13.43, 0.04, -1.89], ["Ir", 5.75, -9.58, 0.03], ["Ir", 7.66, -7.67, -0.01], ["Ir", 9.59, -5.74, -0.01], ["Ir", 11.51, -3.82, -0.02], ["Ir", 13.43, -1.91, -0.01], ["Ir", 5.74, -11.51, 1.95], ["Ir", 7.66, -9.58, 1.94], ["Ir", 9.57, -7.67, 1.93], ["Ir", 11.48, -5.74, 1.94], ["Ir", 13.42, -3.83, 1.89], ["Ir", 15.34, -1.91, 1.92], ["Ir", 7.66, -11.5, 3.86], ["Ir", 9.59, -9.6, 3.84], ["Ir", 11.47, -7.66, 3.86], ["Ir", 13.4, -5.75, 3.84], ["Ir", 15.32, -3.82, 3.84], ["Ir", 13.42, -7.68, 5.78], ["Ir", 15.3, -5.73, 5.76], ["Ir", 17.24, -3.83, 5.76], ["Ir", 19.13, -7.65, 3.86], ["Ir", 3.8, -3.8, -3.84], ["Ir", 5.74, -1.89, -3.8], ["Ir", 7.62, 0.01, -3.82], ["Ir", 3.78, -5.74, -1.95], ["Ir", 5.71, -3.83, -1.92], ["Ir", 9.59, 0.04, -1.92], ["Ir", 11.51, 1.97, -1.92], ["Ir", 13.39, 3.87, -1.93], ["Ir", 3.82, -7.67, 0.0], ["Ir", 5.73, -5.75, 0.01], ["Ir", 7.63, -3.79, -0.04], ["Ir", 9.6, -1.9, -0.02], ["Ir", 11.5, 0.03, 0.0], ["Ir", 13.39, 1.98, -0.01], ["Ir", 5.74, -7.68, 1.93], ["Ir", 7.65, -5.8, 1.93], ["Ir", 9.58, -3.81, 1.91], ["Ir", 11.52, -1.9, 1.91], ["Ir", 13.45, 0.01, 1.87], ["Ir", 5.72, -9.59, 3.86], ["Ir", 7.65, -7.66, 3.86], ["Ir", 9.52, -5.74, 3.87], ["Ir", 11.49, -3.81, 3.81], ["Ir", 13.41, -1.89, 3.81], ["Ir", 15.33, 0.0, 3.79], ["Ir", 5.73, -11.5, 5.75], ["Ir", 7.65, -9.57, 5.78], ["Ir", 9.55, -7.66, 5.77], ["Ir", 11.46, -5.78, 5.76], ["Ir", 13.42, -3.82, 5.76], ["Ir", 15.31, -1.91, 5.73], ["Ir", 11.47, -7.68, 7.69], ["Ir", 13.4, -5.76, 7.66], ["Ir", 15.3, -3.81, 7.66], ["Ir", 1.9, -3.78, -1.95], ["Ir", 3.83, -1.9, -1.91], ["Ir", 5.71, 0.05, -1.9], ["Ir", 3.77, -3.88, -0.02], ["Ir", 5.71, -1.9, -0.01], ["Ir", 7.64, 0.02, -0.05], ["Ir", 9.57, 1.96, -0.03], ["Ir", 11.41, 3.94, -0.04], ["Ir", 3.83, -5.77, 1.92], ["Ir", 5.72, -3.84, 1.92], ["Ir", 7.64, -1.87, 1.9], ["Ir", 9.58, 0.05, 1.87], ["Ir", 11.48, 1.96, 1.89], ["Ir", 3.82, -7.68, 3.84], ["Ir", 5.72, -5.75, 3.88], ["Ir", 9.62, -1.79, 3.75], ["Ir", 11.5, 0.06, 3.82], ["Ir", 5.71, -7.69, 5.77], ["Ir", 7.59, -5.8, 5.82], ["Ir", 11.5, -1.87, 5.73], ["Ir", 5.72, -9.6, 7.7], ["Ir", 7.62, -7.67, 7.72], ["Ir", 9.54, -5.77, 7.73], ["Ir", 1.92, -1.89, 0.02], ["Ir", 3.82, 0.02, 0.01], ["Ir", 5.74, 1.96, 0.05], ["Ir", 1.92, -3.81, 1.94], ["Ir", 3.83, -1.91, 1.94], ["Ir", 5.74, 0.04, 1.93], ["Ir", 3.83, -3.84, 3.85], ["Ir", 3.8, -5.78, 5.77], ["Ir", 3.8, -7.68, 7.7], ["Ir", 21.05, -11.48, -1.91]]}, "run_times": ["relaxations with the learned potential PET-MAD, and not DFT, 4 runs (208 atoms): 32 to 141 s each on 4 vCPUs (AMD EPYC).", "PBEsol relaxation, in VASP, 8 runs (208 atoms): 1,807 to 9,229 s each on 32 vCPUs (AMD EPYC, Intel Xeon).", "r²SCAN single point with optical matrix elements, in VASP, 6 runs (208 atoms): 3,081 to 9,380 s each on 32 vCPUs (AMD EPYC, Intel Xeon).", "PBEsol single point with optical matrix elements, in VASP, 6 runs (208 atoms): 2,370 to 4,833 s each on 32 vCPUs (AMD EPYC).", "LDA single point with optical matrix elements, in VASP, 6 runs (208 atoms): 1,721 to 5,827 s each on 32 vCPUs (AMD EPYC, Intel Xeon)."]}